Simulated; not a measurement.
{"fragment": "C", "formula": "C", "covered_by": "O*, 15 in the cell, or 12.1 a nm²", "face": "tetragonal WSi₂(112)", "about": "Part of a network of reactions for the thermal atomic layer deposition of WSi2 on itself. The slab was cut from the crystal at rev-vdW-DF2's lattice (a = 3.226, c = 7.858 Å), and is 8.4 Å thick, with its lowest 57% of atoms held and Si outermost. In rev-vdW-DF2 it had the lowest surface energy of 19 endings of 9 low-index faces that aren't polar, each in its smallest cell, at chemical potentials midway between those of the film's equilibria with its two neighbouring solids. In rev-vdW-DF2's tests of this slab with Cl, CO and an adatom, a finer k-mesh than the energies' moved an energy of adsorption by up to 0.005 eV (0.3%), a wider cell (where the site was the same) by 0.04 eV (2.4%), and more held layers by 0.09 eV (5.5%), where the percentages are of those energies' mean size. Its outer atoms shift off their symmetric places, in patterns that lie within 0.02 eV a cell of one another. The film is taken to be this form of the crystal, though it may grow in another, or be amorphous.", "method": "Plane-wave PAW DFT in our DFT code. rev-vdW-DF2 made the structures and vibrations, from starts that learned potentials proposed, and r²SCAN+rVV10, optB88-vdW and RPBE are single points on those structures. optB88-vdW is close kin to rev-vdW-DF2, so their agreement shows little. RPBE has no dispersion, so it binds large fragments too weakly, to the slab and to each other. A star marks what is adsorbed. Energies are electronic, with no zero-point energy unless they say so. PET-MAD ran with D3 dispersion. The slab is W24Si60, with its lowest 48 atoms held, in a cell of 1.24 nm² by 22.5 Å, with a dipole correction. Its k-mesh is 2×2 shifted for structures and 3×3 for energies, which are extrapolated from a Gaussian smearing of 0.2 eV. Each energy had a search for lower electronic states. rev-vdW-DF2's also tested for a magnet, and the other methods have spin only where it found one. In a bond or a structure the slab's atoms are marked (s) and the layer's (l), and z is from the slab's highest atom under the layer alone. Atoms count as bonded within 1.22 times the sum of their covalent radii plus 0.1 Å, and hollows of different stacking aren't told apart. Wavenumbers are with the slab held still, so by the reduced mass the stretch of a bond to one of its atoms is too low, by up to about half where that atom is much the lighter. The layer is held still too, so the stretch of a heavy atom's bond to one of its light atoms can be several times too low. The layer's copies are spectators, and whatever the equation names is added to them. Every structure has that same count, which stay whole on the slab but are arranged anew, and its energy is taken against the layer alone, as its own search arranged it, which needn't be the lowest way. What is added can squeeze the spectators into the rest of a small cell, which can cost more than on a wide face at this coverage. Only a metal atom that is added, bare or in a complex, may bond to spectators, and not if one of its ligands is their like. Any other bond to one counts as another species, and so as another step. Whether such a layer would form, or last at a process's temperature, isn't tested here.", "the_layer_alone_in_rev-vdW-DF2": {"copies_by_their_bonds": {"O to 2 Si": 9, "O to 2 Si and 1 W": 6}, "copies_under_a_slab_atom": 3, "it_rebuilds_the_face": "It moves atoms of the slab by up to about 1.4 Å."}, "known_errors": ["Against 9 binding energies of H, O and small molecules on Ru, Rh and Ir, derived from measurements, the mean absolute error was 0.33 eV (29% of the mean size) in rev-vdW-DF2, 0.49 (43%) in r²SCAN+rVV10, 0.33 (29%) in optB88-vdW and 0.29 (25%) in RPBE. In rev-vdW-DF2, all of them were too strong. RPBE's error is mostly that of NH₃ and two alkanes, which it binds too weakly or not at all. In rev-vdW-DF2, 7 differences between them of over 0.2 eV (0.61 on average) were 25% off, and 100% had the right sign. So rev-vdW-DF2 missed our pass mark (0.2 eV and 25%, with differences under 50% off and 85% right in sign). Trends between faces are barely tested. No measured case had a halogen, a precursor or a large ligand, or was on Mo or a compound.", "That check is of clean faces. Among spectators only two values were checked, water's binding among O on Ru and CO's barrier to burning among O on Rh (with 0.44 of a layer, against the measured 0.5), and the mean absolute error was 0.18 eV (20% of the mean size) in rev-vdW-DF2, 0.33 (37%) in r²SCAN+rVV10, 0.18 (21%) in optB88-vdW and 0.27 (30%) in RPBE. These are too few for a pass.", "A lower arrangement may exist. A fragment that is no step's reactant has seldom had such a start.", "Of 161 random states and tops on covered faces, a search twice as long from another seed found one lower by over 0.1 eV for 29 (18%), by 1.12 eV at most, and only a higher one for 25. It found one for 1 of the 2 that had none.", "In 14 random cases with no spin in the narrower cells, VASP's r²SCAN+rVV10 gave the saddles' heights over their two ends within 0.008 eV of this program's on average (1.0% of their mean size), and 0.04 eV at worst."], "search": "The learned potential PET-MAD relaxed 124 starts, and then 64 changes to the lowest. Some were set aside, as it bonded to a spectator (15 starts); one of the slab's atoms left its site (13 starts); a spectator rose out of contact with the slab (4 starts). Another learned potential relaxed the lowest again. DFT relaxed 4 of the proposed structures.", "reaction": "CH4(g) → C* + 2 H2(g)", "its_energy_eV": {"covered": {"rev-vdW-DF2": 2.37, "r²SCAN+rVV10": 2.46, "optB88-vdW": 2.21, "RPBE": 2.62, "range": "0.41 eV, 17% of their mean size (0.25 eV without RPBE)", "signs": "agree"}, "clean": {"rev-vdW-DF2": 2.14, "r²SCAN+rVV10": 2.36, "optB88-vdW": 2.09, "RPBE": 2.46}}, "rise_from_the_clean_face_eV": {"rev-vdW-DF2": 0.23, "r²SCAN+rVV10": 0.1, "optB88-vdW": 0.12, "RPBE": 0.16, "range": "0.13 eV, 85% of their mean size (0.13 eV without RPBE)", "signs": "agree"}, "in_rev-vdW-DF2": {"bonded": "C to 3 Si and 1 W", "bonded_on_the_clean_face": "C to 2 Si and 1 W", "bonds_to_the_slab_Å": {"C1–Si(s)": [1.92, 2.06, 2.38], "C1–W(s)": [1.93]}, "bader_charge_e": -1.68, "work_function_eV": {"the_layer_alone": 5.66, "with_it": 6.03}, "wavenumbers_cm-1": "289 356 836", "to_the_nearest_spectators_Å": ["C1–O(l) 2.90", "C1–O(l) 2.98", "C1–O(l) 3.45"], "structure_Å": "C1 0.00 0.00 -0.94; Si(s) -1.31 -0.02 -2.92; Si(s) 1.36 -0.79 -2.27; W(s) 0.34 1.64 -1.90; Si(s) -1.36 -1.04 -0.07; O(l) -0.59 -2.23 0.82; O(l) -2.31 -0.09 0.94; O(l) 2.84 1.59 0.22"}, "doubts": ["Some of these results are doubtful; see the notes after them."], "notes_on_the_results": {"doubts": ["C*, with the layer, moves an atom of the slab by about 1.81 Å, so it doesn't simply lie on the face as that was cut.", "C* on the clean face moves distant atoms of the slab by up to 0.41 Å, so its energy may include a change of the face itself."]}, "run_times": ["a search for a fragment's layers with the learned potential PET-MAD (113 atoms): 4,256 s on 16 vCPUs (AMD EPYC).", "anneals by molecular dynamics, and relaxations with a learned potential, and not DFT (99 atoms): 131 s on one shared H100.", "relaxations with a learned potential, and not DFT, 2 runs (99 to 100 atoms): 2 s each on one shared H100.", "rev-vdW-DF2 relaxation of a slab in our DFT code, 7 runs (99 to 100 atoms): 78 to 265 s each on 16 vCPUs (AMD EPYC, Intel Xeon).", "rev-vdW-DF2 single point on a slab in our DFT code, with a search for lower electronic states, 4 runs (99 to 100 atoms): 33 to 419 s each on 16 vCPUs (AMD EPYC, Intel Xeon).", "a search for a fragment's poses with the learned potential PET-MAD (85 atoms): 111 s on 16 vCPUs (AMD EPYC).", "a search for a fragment's poses among spectators with the learned potential PET-MAD (100 atoms): 722 s on 16 vCPUs (AMD EPYC).", "r²SCAN+rVV10 single point on a slab in our DFT code, with a search for lower electronic states, 2 runs (99 to 100 atoms): 107 to 212 s each on 16 vCPUs (AMD EPYC, Intel Xeon).", "optB88-vdW single point on a slab in our DFT code, with a search for lower electronic states, 2 runs (99 to 100 atoms): 32 to 37 s each on 16 vCPUs (AMD EPYC).", "RPBE single point on a slab in our DFT code, with a search for lower electronic states, 2 runs (99 to 100 atoms): 28 to 58 s each on 16 vCPUs (AMD EPYC, Intel Xeon).", "rev-vdW-DF2 force constants of an adsorbate by finite differences in our DFT code (100 atoms): 69 s on 16 vCPUs (AMD EPYC)."]}